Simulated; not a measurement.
{"material": "I4/m Nb₅Se₄(110) on P6/mmm NbAu₂(10-10)", "family": "joints between two conductors", "design": {"substrate": "NbAu2", "film": "Nb5Se4", "fit": 1}, "method": "One abrupt interface between two stoichiometric slabs in vacuum, at 0 K, with the film strained to the substrate. Indices are on the axes of each space group's standard setting. Each crystal was relaxed beforehand in r²SCAN+rVV10 in VASP. The learned potential PET-MAD ranked its faces and endings, and with D3 chose the arrangement, and but for magnetic metals and some other magnets set the film's thinning and inner displacements and each slab's far face, which DFT holds as they are. r²SCAN+rVV10 in our DFT code (PAW, 480 eV, dipole correction) relaxed up to 6 Å on each side of the interface, and the same atoms of each slab alone, for up to three pairs of endings. The values are those of the pair with the highest work of separation less the cost of its two cuts, which is the potential's less what the bare slabs gain in DFT.", "check_against_measurements": {"summary": "The works were compared with published values for 30 pairs. The 6 pairs of solid elements, whose values rest on estimated surface energies, were 0.27 J/m² off (root mean square), but the 24 of a metal on a carbide, nitride or boride, mostly measured as liquid drops and then raised by 28% (the median by which the solid metals' calculated surface energies exceed their liquids' measured surface tensions), were 1.3 J/m² too high on average, and their differences hardly beat predicting none (1.15 against 1.26 J/m²). The work functions of 41 faces, nearly all of elements, were 0.31 eV off, and 0.11 eV too low on average. Works between other compounds, and the distance, are unchecked. About a fifth of the library was added after this comparison: most of its magnets, ordered alloys and semimetals, every crystal of over 24 atoms, and those with Pr, Nd or a noble gas.", "properties": {"work of separation": {"bar": "missed, with an error in a change of 1.18 J/m², against a bar of 0.45 and 1.44 for predicting no change", "least_change_taken_as_resolved": "1.45 J/m²"}, "contact potential": {"bar": "missed, with an error in a change of 0.41 eV, against a bar of 0.30 and 0.82 for predicting no change", "least_change_taken_as_resolved": "0.45 eV"}}}, "warnings": ["Nothing tests how far the two crystals would react in time, or whether this interface could be grown. Other faces, endings or oxygen contents can give very different values."], "substrate": {"formula": "NbAu2", "space_group": "P6/mmm", "lattice_lengths_A": [4.65, 4.65, 2.733], "face": "(10-10)", "cells_in_the_ending": 1, "outer_planes_before_relaxing": "Nb, Au at 1.3 Å, Au at 2.7 Å", "on_the_relaxed_bare_face": "each element's outermost atom lies at a depth of 0.0 Å for Nb and 0.9 Å for Au", "bare_work_function_eV": 4.08}, "film": {"formula": "Nb5Se4", "space_group": "I4/m", "lattice_lengths_A": [9.904, 9.904, 3.444], "face": "(110)", "cells_in_the_ending": 1, "outer_planes_before_relaxing": "NbSe, Se at 0.8 Å, Nb at 1.9 Å, Nb at 2.4 Å", "on_the_relaxed_bare_face": "each element's outermost atom lies at a depth of 0.0 Å for Se and 0.8 Å for Nb", "note": "The lattice lengths are the unstrained crystal's, and the bare levels the strained film's.", "bare_work_function_eV": 3.94}, "fit": "5 cells of Nb₅Se₄(110) on 9 of NbAu₂(10-10), with [1-11] along [1-21-6], in 114.4 Å² and 171 atoms; the film is strained by −0.3% and −4.9% in the plane and +2.1% along its normal", "values": {"work_of_separation_J_per_m2": 2.51, "shortest_distance_across_A": 2.62, "contact_potential_eV": -0.14}, "standard_errors": {}, "definitions": {"work_of_separation_J_per_m2": "The energy to part the interface into two relaxed slabs, with the film still strained.", "shortest_distance_across_A": "The shortest distance between an atom of the substrate and one of the film.", "contact_potential_eV": "The film's work function less the substrate's, on the bare faces that join."}, "search": ["the learned potential PET-MAD, with D3's dispersion, relaxed 30 placings of 3 pairs of endings, and has a work of separation of 2.77 J/m² for this one", "NbAu₂ ends, before relaxing and in one cell of its face, in Nb, Au at 1.3 Å, Au at 2.7 Å", "Nb₅Se₄ ends, before relaxing and in one cell of its face, in NbSe, Se at 0.8 Å, Nb at 1.9 Å, Nb at 2.4 Å"], "other_endings": ["in the same DFT with NbAu₂ ending in Au, Nb at 1.3 Å, Au at 2.7 Å, which ranks 0.62 J/m² behind: contact potential −1.21 eV and work of separation 1.73 J/m², with a bare work function of 5.15 eV for NbAu₂ and Se–Au nearest across (its joined cell's furthest atom, of Au, moved 1.63 Å; less sure, for a rearranged joined cell and a rearranged bare slab)", "in the same DFT with NbAu₂ ending in Au, Au at 1.3 Å, Nb at 2.7 Å, which ranks 1.11 J/m² behind: contact potential −0.32 eV and work of separation 1.42 J/m², with a bare work function of 4.26 eV for NbAu₂ and Se–Au nearest across (its joined cell's furthest atom, of Se, moved 0.36 Å)"], "bonding": "shortest distance across 2.62 Å (Se–Nb, the film's atom first); contacts within 1.17 times their covalent radii and 0.7 Å of both atoms' shortest: Se–Nb 12.2 per nm² at 2.62–3.13 Å, Nb–Nb 7.9 per nm² at 2.70–3.27 Å, Nb–Au 2.6 per nm² at 3.10–3.29 Å", "structure": {"cell_A": [[-5.467, 4.65, 0.0], [-8.2, -13.951, 0.0], [0.0, 0.0, 38.4]], "symbols": "Au Au Nb Au Au Nb Au Au Nb Au Au Nb Au Au Nb Au Au Nb Au Au Nb Au Au Nb Au Au Nb Au Au Nb Au Au Nb Au Au Nb Au Au Nb Au Au Nb Au Au Nb Au Au Nb Au Au Nb Au Au Nb Au Au Nb Au Au Nb Au Au Nb Au Au Nb Au Au Nb Au Au Nb Au Au Nb Au Au Nb Au Au Nb Se Nb Se Nb Nb Nb Se Nb Se Se Nb Se Nb Nb Nb Se Nb Se Se Nb Se Nb Nb Nb Se Nb Se Se Nb Se Nb Nb Nb Se Nb Se Se Nb Se Nb Nb Nb Se Nb Se Se Nb Se Nb Nb Nb Se Nb Se Se Nb Se Nb Nb Nb Se Nb Se Se Nb Se Nb Nb Nb Se Nb Se Se Nb Se Nb Nb Nb Se Nb Se Se Nb Se Nb Nb Nb Se Nb Se", "substrate_atoms": 81, "positions_from_the_learned_potential_A": [[-9.56, -9.3, 6.85], [-9.56, -6.98, 8.22], [-10.93, -9.3, 9.5], [-9.57, -6.97, 10.89], [-9.57, -4.65, 12.18], [-10.94, -6.99, 13.55], [-9.59, -9.36, 14.85], [-9.58, -6.91, 16.29], [-10.93, -9.18, 17.31], [-6.82, -9.3, 6.85], [-6.83, -6.98, 8.22], [-8.2, -9.3, 9.5], [-6.83, -6.97, 10.89], [-6.83, -4.65, 12.18], [-8.24, -6.97, 13.54], [-6.84, -9.34, 14.83], [-6.86, -6.96, 16.27], [-8.19, -9.24, 17.31], [-6.82, -4.65, 6.85], [-6.83, -2.33, 8.22], [-8.2, -4.65, 9.5], [-6.83, -2.32, 10.89], [-6.83, -0.0, 12.18], [-8.21, -2.31, 13.54], [-6.86, -4.62, 14.85], [-6.83, -2.35, 16.41], [-8.24, -4.59, 17.38], [-9.56, -4.65, 6.85], [-9.56, -2.33, 8.22], [-10.93, -4.65, 9.5], [-4.1, -6.97, 10.89], [-4.1, -4.65, 12.18], [-5.47, -6.97, 13.53], [-9.57, -4.59, 14.83], [-4.12, -6.95, 16.38], [-5.45, -9.25, 17.35], [-4.09, -4.65, 6.85], [-4.1, -2.33, 8.22], [-5.46, -4.65, 9.5], [-4.1, -2.32, 10.89], [-4.1, -0.0, 12.18], [-5.47, -2.33, 13.53], [-4.13, -4.64, 14.82], [-4.08, -2.33, 16.39], [-5.49, -4.63, 17.36], [-4.09, 0.0, 6.85], [-4.1, 2.33, 8.22], [-5.46, 0.0, 9.5], [-4.1, 2.33, 10.89], [-12.3, -9.3, 12.18], [-5.47, 2.33, 13.53], [-4.07, 0.0, 14.86], [-4.08, 2.29, 16.44], [-5.4, -0.07, 17.39], [-6.82, 0.0, 6.85], [-6.83, 2.33, 8.22], [-8.2, 0.0, 9.5], [-1.37, -2.32, 10.89], [-1.37, -0.0, 12.18], [-2.74, -2.33, 13.53], [-6.81, -0.07, 14.82], [-6.81, 2.31, 16.15], [-2.75, -4.67, 17.23], [-1.36, 0.0, 6.85], [-9.56, -11.63, 8.22], [-2.73, 0.0, 9.5], [-9.57, -11.62, 10.89], [-9.57, -9.3, 12.18], [-10.94, -11.62, 13.54], [-1.38, 0.12, 14.88], [-9.56, -11.63, 16.63], [-2.7, -0.08, 17.48], [-12.29, -9.3, 6.85], [-12.3, -6.98, 8.22], [-13.66, -9.3, 9.5], [-6.83, -11.62, 10.89], [-6.83, -9.3, 12.18], [-8.18, -11.63, 13.53], [-12.33, -9.33, 14.87], [-6.86, -11.62, 16.43], [-5.49, 4.53, 17.37], [-3.49, 0.65, 31.55], [-5.98, 1.33, 30.94], [-5.76, 3.89, 30.52], [-1.78, 1.13, 29.48], [-4.47, 2.05, 28.81], [-1.68, -1.69, 28.39], [-3.14, 0.15, 27.32], [-11.04, -11.34, 26.55], [-5.4, 3.37, 26.42], [-2.18, 1.7, 24.19], [-4.75, 2.46, 24.07], [-1.75, -1.55, 23.45], [-3.18, 0.28, 22.2], [-11.34, -10.94, 21.77], [-0.43, -0.71, 21.34], [-1.86, 1.07, 20.0], [-4.37, 1.77, 19.39], [-1.41, -2.0, 19.23], [-6.22, -1.21, 31.55], [-3.25, -5.18, 30.94], [-3.02, -2.62, 30.52], [-4.51, -0.73, 29.48], [-7.2, 0.19, 28.81], [-4.42, -3.55, 28.39], [-5.87, -1.71, 27.32], [-5.58, 0.75, 26.55], [-2.67, -3.14, 26.42], [-4.92, -0.16, 24.19], [-7.48, 0.6, 24.07], [-4.47, -3.42, 23.38], [-5.93, -1.58, 22.24], [-5.86, 1.19, 21.84], [-3.08, -2.51, 21.31], [-4.55, -0.72, 20.06], [-6.99, -0.0, 19.63], [-4.05, -3.97, 19.41], [-8.95, -3.07, 31.55], [-5.98, -7.04, 30.94], [-5.76, -4.48, 30.52], [-7.24, -2.59, 29.48], [-4.47, -6.32, 28.81], [-7.15, -5.41, 28.39], [-8.6, -3.57, 27.32], [-8.31, -1.11, 26.55], [-5.4, -5.0, 26.42], [-7.65, -2.02, 24.19], [-4.75, -5.91, 24.07], [-7.21, -5.29, 23.38], [-8.66, -3.44, 22.2], [-3.17, -5.34, 21.78], [-5.85, -4.42, 21.3], [-7.28, -2.56, 20.11], [-4.25, -6.65, 19.34], [-6.82, -5.86, 19.33], [-6.22, -9.58, 31.55], [-8.72, -8.9, 30.94], [-8.49, -6.34, 30.52], [-9.98, -4.45, 29.48], [-7.2, -8.18, 28.81], [-9.88, -7.27, 28.39], [-11.34, -5.43, 27.32], [-5.58, -7.62, 26.55], [-8.14, -6.86, 26.42], [-10.38, -3.88, 24.19], [-7.48, -7.77, 24.07], [-9.93, -7.13, 23.43], [-5.89, -9.95, 22.22], [-5.85, -7.19, 21.79], [-8.59, -6.28, 21.3], [-9.93, -4.51, 19.88], [-6.97, -8.47, 19.6], [-9.51, -7.81, 19.29], [-8.95, -11.44, 31.55], [-11.45, -10.76, 30.94], [-11.22, -8.2, 30.52], [-7.24, -10.96, 29.48], [-9.93, -10.04, 28.81], [-12.62, -9.13, 28.39], [-8.6, -11.94, 27.32], [-8.31, -9.48, 26.55], [-10.87, -8.72, 26.42], [-7.65, -10.39, 24.19], [-10.21, -9.63, 24.07], [-12.66, -9.01, 23.39], [-8.66, -11.84, 22.26], [-8.6, -9.07, 21.8], [-11.25, -8.13, 21.36], [-7.23, -11.01, 20.16], [-9.66, -10.43, 19.5], [-12.24, -9.58, 19.5]], "relaxed_positions_A": [[-9.56, -9.3, 6.85], [-9.56, -6.98, 8.22], [-10.93, -9.3, 9.5], [-9.57, -6.97, 10.89], [-9.57, -4.65, 12.18], [-10.94, -6.99, 13.59], [-9.58, -9.35, 14.86], [-9.57, -6.94, 16.3], [-10.92, -9.24, 17.33], [-6.82, -9.3, 6.85], [-6.83, -6.98, 8.22], [-8.2, -9.3, 9.5], [-6.83, -6.97, 10.89], [-6.83, -4.65, 12.18], [-8.2, -6.98, 13.58], [-6.84, -9.33, 14.84], [-6.84, -6.96, 16.28], [-8.19, -9.22, 17.4], [-6.82, -4.65, 6.85], [-6.83, -2.33, 8.22], [-8.2, -4.65, 9.5], [-6.83, -2.32, 10.89], [-6.83, 0.0, 12.18], [-8.19, -2.32, 13.58], [-6.83, -4.63, 14.84], [-6.82, -2.33, 16.36], [-8.23, -4.62, 17.35], [-9.56, -4.65, 6.85], [-9.56, -2.33, 8.22], [-10.93, -4.65, 9.5], [-4.1, -6.97, 10.89], [-4.1, -4.65, 12.18], [-5.46, -6.97, 13.59], [-9.57, -4.6, 14.84], [-4.1, -6.97, 16.43], [-5.47, -9.27, 17.34], [-4.09, -4.65, 6.85], [-4.1, -2.33, 8.22], [-5.46, -4.65, 9.5], [-4.1, -2.32, 10.89], [-4.1, 0.0, 12.18], [-5.46, -2.33, 13.58], [-4.1, -4.67, 14.85], [-4.06, -2.34, 16.36], [-5.47, -4.63, 17.36], [-4.09, 0.0, 6.85], [-4.1, 2.33, 8.22], [-5.46, 0.0, 9.5], [-4.1, 2.33, 10.89], [-12.3, -9.3, 12.18], [-5.47, 2.32, 13.59], [-4.07, 0.01, 14.88], [-4.08, 2.29, 16.48], [-5.4, -0.08, 17.45], [-6.82, 0.0, 6.85], [-6.83, 2.33, 8.22], [-8.2, 0.0, 9.5], [-1.37, -2.32, 10.89], [-1.37, 0.0, 12.18], [-2.73, -2.32, 13.59], [-6.81, -0.04, 14.83], [-6.81, 2.31, 16.23], [-2.69, -4.69, 17.33], [-1.36, 0.0, 6.85], [-9.56, -11.63, 8.22], [-2.73, 0.0, 9.5], [-9.57, -11.62, 10.89], [-9.57, -9.3, 12.18], [-10.94, -11.62, 13.59], [-1.37, 0.07, 14.87], [-9.56, -11.62, 16.56], [-2.65, -0.07, 17.51], [-12.29, -9.3, 6.85], [-12.3, -6.98, 8.22], [-13.66, -9.3, 9.5], [-6.83, -11.62, 10.89], [-6.83, -9.3, 12.18], [-8.19, -11.63, 13.57], [-12.31, -9.33, 14.86], [-6.85, -11.61, 16.4], [-5.47, 4.6, 17.33], [-3.51, 0.65, 31.75], [-6.01, 1.33, 31.14], [-5.78, 3.89, 30.72], [-1.8, 1.13, 29.68], [-4.49, 2.05, 29.01], [-1.71, -1.69, 28.6], [-3.16, 0.15, 27.52], [-11.07, -11.34, 26.75], [-5.43, 3.37, 26.63], [-2.21, 1.7, 24.39], [-4.77, 2.46, 24.27], [-1.78, -1.54, 23.59], [-3.22, 0.29, 22.39], [-11.36, -10.92, 21.92], [-0.44, -0.73, 21.52], [-1.89, 1.09, 20.23], [-4.42, 1.81, 19.53], [-1.46, -1.93, 19.37], [-6.24, -1.21, 31.75], [-3.27, -5.18, 31.14], [-3.05, -2.62, 30.72], [-4.53, -0.73, 29.68], [-7.22, 0.19, 29.01], [-4.44, -3.55, 28.6], [-5.89, -1.71, 27.52], [-5.6, 0.75, 26.75], [-2.69, -3.14, 26.63], [-4.94, -0.16, 24.39], [-7.5, 0.6, 24.27], [-4.5, -3.41, 23.53], [-5.95, -1.55, 22.39], [-5.88, 1.19, 22.01], [-3.11, -2.49, 21.49], [-4.56, -0.73, 20.18], [-6.98, 0.09, 19.75], [-4.08, -4.01, 19.54], [-8.98, -3.07, 31.75], [-6.01, -7.04, 31.14], [-5.78, -4.48, 30.72], [-7.27, -2.59, 29.68], [-4.49, -6.32, 29.01], [-7.18, -5.41, 28.6], [-8.63, -3.57, 27.52], [-8.34, -1.11, 26.75], [-5.43, -5.0, 26.63], [-7.67, -2.02, 24.39], [-4.77, -5.91, 24.27], [-7.26, -5.26, 23.57], [-8.71, -3.43, 22.37], [-3.21, -5.32, 21.95], [-5.93, -4.41, 21.48], [-7.35, -2.5, 20.29], [-4.37, -6.72, 19.51], [-6.83, -5.78, 19.38], [-6.24, -9.58, 31.75], [-8.74, -8.9, 31.14], [-8.52, -6.34, 30.72], [-10.0, -4.45, 29.68], [-7.22, -8.18, 29.01], [-9.91, -7.27, 28.6], [-11.36, -5.43, 27.52], [-5.6, -7.62, 26.75], [-8.16, -6.86, 26.63], [-10.41, -3.88, 24.39], [-7.5, -7.77, 24.27], [-9.95, -7.13, 23.55], [-5.91, -9.92, 22.38], [-5.88, -7.17, 22.03], [-8.57, -6.24, 21.49], [-9.82, -4.64, 19.71], [-6.82, -8.4, 19.76], [-9.42, -7.85, 19.51], [-8.98, -11.44, 31.75], [-11.47, -10.76, 31.14], [-11.25, -8.2, 30.72], [-7.27, -10.96, 29.68], [-9.96, -10.04, 29.01], [-12.64, -9.13, 28.6], [-8.63, -11.94, 27.52], [-8.34, -9.48, 26.75], [-10.9, -8.72, 26.63], [-7.67, -10.39, 24.39], [-10.24, -9.63, 24.27], [-12.69, -9.0, 23.54], [-8.69, -11.82, 22.42], [-8.62, -9.05, 21.95], [-11.29, -8.14, 21.49], [-7.27, -10.95, 20.33], [-9.73, -10.42, 19.62], [-12.31, -9.52, 19.56]], "largest_force_eV_per_A": 0.03}, "run_times": ["structure search with the learned potential PET-MAD and D3 (171 atoms): 272 s on 16 vCPUs (AMD EPYC).", "r²SCAN+rVV10 relaxation of a slab in our DFT code, 7 runs (81 to 171 atoms): 128 to 1,435 s each on 16 vCPUs (AMD EPYC).", "r²SCAN+rVV10 single point of a slab in our DFT code, 3 runs (171 atoms): 269 to 555 s each on 60 vCPUs (AMD EPYC, Intel Xeon).", "r²SCAN+rVV10 single point of a slab in our DFT code, 4 runs (81 to 90 atoms): 101 to 159 s each on 16 vCPUs (AMD EPYC, Intel Xeon)."]}